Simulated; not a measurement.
{"formula": "TiW", "space_group": "Cmmm", "property": "plasma frequency and Fermi velocity", "method": {"name": "r²SCAN", "program": "The DFT code and BoltzTraP2 26.3.1", "known_error": "In our tests on 28 metals, its plasma frequencies missed the measured ones by 13% in the median and were mostly too high, most of all in the magnets Fe and FeSn, at 1.7 and 2.6 times the measured."}, "notes": ["BoltzTraP2 interpolated the bands from 11218 irreducible k-points. The sums over the Fermi surface are at 300 K, without spin–orbit coupling. The plasma frequency is Drude's, unscreened. All electrons are taken to have one mean free path λ, which isn't calculated. Correlations that make electrons heavier are left out.", "These are the figures of the magnetic order that is given, and can change much with that order.", "The remaining notes are on the crystal's structure and ground state.", "r²SCAN can give a metal moments that are too large, or that the real one lacks, and can choose the wrong order."], "values": {"plasma_frequency_eV": 5.12, "rms_fermi_velocity_1e5_m_per_s": 3.83, "resistivity_times_mean_free_path_1e-16_ohm_m2": 7.74, "lowest_plasma_frequency_eV": 3.79, "highest_plasma_frequency_eV": 5.74, "resistivity_times_mean_free_path_along_best_axis_1e-16_ohm_m2": 6.23, "resistivity_times_mean_free_path_along_worst_axis_1e-16_ohm_m2": 13.1, "spin_polarisation_of_current_percent": 25}, "structure": {"cell": {"a": 4.468, "b": 16.172, "c": 4.471}, "sites": [["Ti", "2a", 0, 0, 0], ["Ti", "4i", 0, 0.3977, 0], ["Ti", "4j", 0, 0.1028, 0.5], ["W", "2c", 0.5, 0, 0.5], ["W", "4i", 0, 0.2039, 0], ["W", "4j", 0, 0.2961, 0.5]], "relaxed_in": "r²SCAN", "starting_structure": "a calculated one from the Open Quantum Materials Database"}, "ground_state": {"method": "r²SCAN", "program": "dft", "energy_above_hull_meV_per_atom": 77, "magnetic_order": "ferromagnetic"}, "notes_on_the_results": {"notes": ["The plasma frequency is 5.74 eV along a, 5.59 along c and 3.79 along b, with a root mean square of 5.12.", "The resistivity times λ is 6.23 × 10⁻¹⁶ Ω m² along a, 6.64 along c and 13.1 along b, with a harmonic mean of 7.74.", "The mean plasma frequency is 4.04 eV for the majority spin and 3.13 eV for the minority spin, which add in squares. In these sums the two spins have 0.65 and 0.46 states per eV and atom, with root-mean-square velocities of 3.96 and 3.64 × 10⁵ m/s. With one relaxation time, the current's spin polarisation is 25%, in favour of the majority spin.", "The remaining notes are on the crystal's structure and ground state.", "Another structure of this formula, one from OQMD in space group Cmmm too but with its atoms arranged differently, lies 32 meV per atom below the crystal."]}, "run_times": {"this_property": ["r²SCAN single point with band energies, 34 runs (10 atoms, 576 k-points, spin-polarised): from 23 s (bands at 112 k-points) to 48 s (bands at 660 k-points) on 16 vCPUs (AMD EPYC), summing to 22 min.", "BoltzTraP2, band interpolation and Boltzmann transport, 4 runs (10 atoms, 23 bands): from 8 s (112 irreducible k-points) to 26 s (1,480 irreducible k-points) on 4 vCPUs (Intel Xeon), summing to 53 s.", "BoltzTraP2, band interpolation and Boltzmann transport, 2 runs (10 atoms, 23 bands): 86 s (4,048 irreducible k-points) and 12 min (11,218 irreducible k-points) on 32 vCPUs (AMD EPYC).", "Together these used 13 vCPU-hours."]}}